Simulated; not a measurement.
{"formula": "FeGeS", "space_group": "P2_1/c", "property": "spin–orbit splittings at the band edges", "method": {"name": "r²SCAN with spin–orbit coupling", "program": "dft", "known_error": "In our tests on 11 semiconductors with no atom heavier than tellurium, r²SCAN's split-off energies were typically 5% under the measured ones (in Carrier and Wei, arXiv:cond-mat/0403409), while its gaps are usually too narrow, and its spin splittings have had only one test against measurement (Sakano et al., arXiv:1205.3005)."}, "notes": ["The bands, and so the gap, were made self-consistent with spin–orbit coupling, with no atom moved.", "The crystal has an inversion, which with time reversal keeps every level twofold, so no band's spins are split.", "Coordinates of k are in the reciprocal axes of the conventional cell."], "values": {"r²SCAN_gap_without_the_coupling_eV": 0.53, "r²SCAN_gap_with_the_coupling_eV": 0.53, "valence_top_at": "near k = (0.31, 0.36, −0.11)", "conduction_bottom_at": "near k = (0.51, 0, −0.27)", "valence_spin_splitting_meV": 0, "valence_spin_splitting_coefficient_α_eV_Å": 0, "conduction_spin_splitting_meV": 0, "conduction_spin_splitting_coefficient_α_eV_Å": 0}, "structure": {"cell": {"a": 5.644, "b": 5.826, "c": 5.816, "beta": 118.6}, "sites": [["Fe", "4e", 0.2299, 0.0118, 0.4905], ["Ge", "4e", 0.3398, 0.6491, 0.6786], ["S", "4e", 0.1583, 0.1249, 0.8181]], "relaxed_in": "r²SCAN", "starting_structure": "a calculated one from the Alexandria database"}, "ground_state": {"method": "r²SCAN", "program": "dft", "energy_above_hull_meV_per_atom": 185, "magnetic_order": "none"}, "notes_on_the_results": {"notes": ["Without the coupling, neither edge is a threefold level that lies clear of the other bands, so no split-off energy is given.", "The remaining notes are on the crystal's structure and ground state.", "At its size, the gap in r²SCAN is typically 20 to 40% too narrow, by our tests, and can be under half the real one."]}, "run_times": {"this_property": ["r²SCAN+SOC single point with band energies (12 atoms, 90 k-points, with a search for the band edges over many further k-points): 23 s on 16 vCPUs (AMD EPYC)."]}}